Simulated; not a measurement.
{"formula": "C18H30Br2N6O8", "space_group": "P-1", "property": "effective masses", "method": {"name": "r²SCAN+rVV10 without spin–orbit coupling or phonons, as the bare bands' conductivity masses, averaged over each edge's carriers at 300 K", "program": "The DFT code and BoltzTraP2 26.3.1"}, "notes": ["A carrier's mass is the harmonic mean over directions.", "The distance to the next band is the least at one k-point, among the states within 0.1 eV of the edge.", "A density-of-states mass gives the effective density of states at 300 K, and can lie under the conductivity mass where a band isn't parabolic.", "Values are capped at 50 mₑ. A heavier mass is only rough, and the interpolation's noise can make it far too light.", "Coordinates of k are in the reciprocal axes of the conventional cell.", "The remaining notes are on the crystal's structure and ground state.", "In a crystal of molecules, the gap in r²SCAN+rVV10 was typically 35 to 45% narrower than by G₀W₀ in our tests."], "values": {"electron_mass_mₑ": 3.1, "electron_masses_by_direction_mₑ": {"at 6° from [10−1]": 1.3, "at 11° from b": 6.1, "at 22° from the normal to the bc plane": 28}, "electron_density_of_states_mass_mₑ": 4.6, "effective_density_of_conduction_states_at_300_K_per_cm3": 2.4e+20, "conduction_bottom_at": "zone-boundary point k = (0, 0.5, 0)", "distance_to_the_next_conduction_band_eV": 0.18, "hole_mass_mₑ": 43, "hole_masses_by_direction_mₑ": {"at 10° from a": 22, "at 17° from b": "over 50", "at 18° from the normal to the ab plane": "over 50"}, "hole_density_of_states_mass_mₑ": 16, "effective_density_of_valence_states_at_300_K_per_cm3": 1.5e+21, "valence_top_at": "zone-boundary point k = (0, 0.5, 0)", "distance_to_the_next_valence_band_eV": 0.0}, "structure": {"cell": {"a": 5.724, "b": 9.152, "c": 11.604, "alpha": 107.74, "beta": 92.79, "gamma": 98.63}, "sites": [["C", "2i", 0.0239, 0.0396, 0.2457], ["C", "2i", 0.0662, 0.0747, 0.047], ["C", "2i", 0.0794, 0.9347, 0.6471], ["C", "2i", 0.1007, 0.3769, 0.7703], ["C", "2i", 0.1897, 0.3659, 0.6497], ["C", "2i", 0.2154, 0.8084, 0.8192], ["C", "2i", 0.2563, 0.8432, 0.6247], ["C", "2i", 0.3234, 0.7793, 0.7132], ["C", "2i", 0.3612, 0.8205, 0.5068], ["H", "2i", 0.0183, 0.9864, 0.5817], ["H", "2i", 0.0817, 0.6863, 0.2462], ["H", "2i", 0.0607, 0.1751, 0.0159], ["H", "2i", 0.0959, 0.4982, 0.8202], ["H", "2i", 0.1624, 0.9694, 0.2238], ["H", "2i", 0.1368, 0.4606, 0.3841], ["H", "2i", 0.2063, 0.3282, 0.8251], ["H", "2i", 0.2507, 0.0646, 0.0656], ["H", "2i", 0.2613, 0.7642, 0.8925], ["H", "2i", 0.2772, 0.4216, 0.269], ["H", "2i", 0.3386, 0.5329, 0.1105], ["H", "2i", 0.3999, 0.3687, 0.0527], ["H", "2i", 0.3931, 0.3185, 0.4569], ["H", "2i", 0.4459, 0.2352, 0.6784], ["H", "2i", 0.4565, 0.7052, 0.7006], ["O", "2i", 0.1085, 0.426, 0.5783], ["O", "2i", 0.258, 0.4022, 0.3464], ["O", "2i", 0.2886, 0.8763, 0.4303], ["O", "2i", 0.3162, 0.4282, 0.1174], ["N", "2i", 0.0452, 0.8974, 0.8384], ["N", "2i", 0.3645, 0.2807, 0.6205], ["N", "2i", 0.4597, 0.2614, 0.5118], ["Br", "2i", 0.436, 0.7913, 0.1058]], "relaxed_in": "r²SCAN+rVV10", "starting_structure": "a measured one from the Crystallography Open Database"}, "ground_state": {"method": "r²SCAN+rVV10", "program": "dft", "energy_above_hull_meV_per_atom": 189, "magnetic_order": "none"}, "notes_on_the_results": {"notes": ["Holes, whose edge lies at the zone-boundary point k = (0, 0.5, 0): 22.5 mₑ at 10° from a, 67 at 17° from b and 99 at 18° from the normal to the ab plane, with a harmonic mean of 43.2. Their density-of-states mass, with all bands and valleys, is 15.6 mₑ. At the edge's own wavevector, the next band lies 0.09 eV lower. Among the states within 0.1 eV of the edge, that vertical distance falls to zero.", "The remaining notes are on the crystal's structure and ground state.", "Its volume ends 7% smaller than in the measured structure from which it began. The calculation leaves out thermal and zero-point expansion."], "on_the_method": {"known_error": "We have no test on crystals of molecules or on bands as narrow as its electrons' and holes', whose masses depend strongly on the functional, and whose real carriers often hop as small polarons."}}, "run_times": {"this_property": ["r²SCAN+rVV10 single point with band energies, 6 runs (64 atoms, 20 k-points): from 9 s (bands at 1 k-point) to 68 s (bands at 272 k-points) on 16 vCPUs (Intel Xeon), summing to 4.3 min.", "BoltzTraP2, band interpolation and Boltzmann transport (64 atoms, 4 bands, 585 irreducible k-points): 4 s on 4 vCPUs (AMD EPYC).", "Together these used 69 vCPU-minutes."]}}